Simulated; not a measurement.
{"formula": "C8H3BrO4Zn", "space_group": "P2_1/c", "property": "relaxed structure and formation energy", "method": {"name": "r²SCAN+rVV10", "program": "dft", "known_error": "On molecular and organic crystals with hydrogen in our tests, none with a Hubbard U, it put 14 formation energies 0.1 eV per atom below their measured enthalpies, and made volumes 5% too small, on average. Its competing phases and elements may have used any of our builds. Put on one zero, their energies agreed within 0.13 meV per atom in nine of ten, but about one magnetic run in fifty ended in another state."}, "notes": ["The hull is built from a list of measured and predicted phases of these elements, in the same method. Most of those were relaxed by a learned potential and then loosely by DFT, which in a few left the potential's cell as it was.", "An organic compound can lie far above the hull and still keep, since its bonds change only over high barriers.", "The groups are judged by their atoms' distances, and leave out bonds to metals.", "A label such as H1 counts that element's sites, in the structure's order.", "Our list of phases has no other structure of this formula, so none was compared.", "The gap in r²SCAN+rVV10 is typically 20 to 30% too narrow, by our tests."], "caution": "Some of these results are doubtful; see the notes after them.", "structure": {"cell": {"a": 4.65, "b": 15.316, "c": 11.474, "beta": 96.25}, "sites": [["Zn", "4e", 0.2085, 0.1003, 0.0133], ["H", "4e", 0.073, 0.692, 0.7732], ["H", "4e", 0.124, 0.0481, 0.4866], ["H", "4e", 0.3186, 0.5171, 0.1791], ["C", "4e", 0.2186, 0.542, 0.6776], ["C", "4e", 0.2533, 0.6613, 0.8248], ["C", "4e", 0.258, 0.7105, 0.4553], ["C", "4e", 0.2937, 0.08, 0.5427], ["C", "4e", 0.36, 0.5829, 0.7864], ["C", "4e", 0.3737, 0.702, 0.9273], ["C", "4e", 0.405, 0.1578, 0.5044], ["C", "4e", 0.4052, 0.0434, 0.6483], ["O", "4e", 0.0065, 0.1972, 0.0794], ["O", "4e", 0.03, 0.0695, 0.8608], ["O", "4e", 0.3536, 0.0189, 0.1332], ["O", "4e", 0.4164, 0.6539, 0.5095], ["Br", "4e", 0.2626, 0.1929, 0.3506]], "relaxed_in": "r²SCAN+rVV10", "before_relaxation": {"source": "a measured one from the Crystallography Open Database", "space_group": "P2_1/c", "cell": {"a": 4.713, "b": 15.435, "c": 12.006, "beta": 98.94}, "sites": [["Zn", "4e", 0.2084, 0.1038, 0.0227], ["H", "4e", 0.0937, 0.6916, 0.7702], ["H", "4e", 0.1633, 0.0527, 0.504], ["H", "4e", 0.3451, 0.5056, 0.1781], ["C", "4e", 0.209, 0.5451, 0.6724], ["C", "4e", 0.2467, 0.6645, 0.8151], ["C", "4e", 0.2545, 0.7103, 0.4438], ["C", "4e", 0.3111, 0.0808, 0.5505], ["C", "4e", 0.3502, 0.586, 0.7798], ["C", "4e", 0.367, 0.7027, 0.9156], ["C", "4e", 0.4181, 0.158, 0.516], ["C", "4e", 0.4221, 0.0451, 0.6537], ["O", "4e", 0.0145, 0.2003, 0.0849], ["O", "4e", 0.03, 0.0767, 0.8725], ["O", "4e", 0.3316, 0.0177, 0.1354], ["O", "4e", 0.4133, 0.6526, 0.4908], ["Br", "4e", 0.2791, 0.1928, 0.3656]]}}, "values": {"formation_energy_eV_per_atom": -0.502, "energy_above_hull_meV_per_atom": 231, "cohesive_energy_eV_per_atom": 5.4, "band_gap_eV": 3.46, "gap_is_direct": false, "least_direct_gap_eV": 3.51, "density_g_per_cm3": 2.52, "volume_Å3_per_atom": 11.95, "magnetic_order": "none", "covalent_groups_of_non_metals_per_formula_unit": {"C8H3BrO4": 1}, "dimensions_of_bonding": 3, "is_polar": false, "nearest_neighbours_Å": {"H–C": 1.08, "C–O": 1.26, "C–C": 1.38, "C–Br": 1.89, "Zn–O": 1.91}, "neighbours": {"Zn": "4 O at 1.91 to 1.97 Å [ZnO₄, with angles of 97 to 125°]", "H1, H2 and H3": "1 C at 1.08 Å", "C1 and C3": "2 O at 1.26 to 1.27 Å (123 to 126° apart) and 1 C at 1.48 to 1.49 Å", "C2, C4 and C8": "1 H at 1.08 Å and 2 C at 1.38 to 1.39 Å (C–C–C 119 to 122°)", "C5 and C6": "3 C at 1.39 to 1.49 Å", "C7": "2 C at 1.39 and 1.40 Å (121° apart) and 1 Br at 1.89 Å", "O1, O2, O3 and O4": "1 C at 1.26 to 1.27 Å and 1 Zn at 1.91 to 1.97 Å (C–O–Zn 119 to 135°)", "Br": "1 C at 1.89 Å"}, "shortest_distances_of_other_pairs_Å": {"Zn–Zn": 3.63}, "lowest_mixture_of_other_formulas": [{"formula": "C", "share_of_atoms": 0.412}, {"formula": "(H3O)Br·3H2O", "space_group": "P2_1", "share_of_atoms": 0.275, "formation_energy_eV_per_atom": -0.999, "structure_is_from": "the Materials Project"}, {"formula": "ZnCO3", "space_group": "R-3c", "share_of_atoms": 0.196, "formation_energy_eV_per_atom": -1.623, "structure_is_from": "the Materials Project"}, {"formula": "ZnBr2", "space_group": "I4_1/acd", "share_of_atoms": 0.059, "formation_energy_eV_per_atom": -1.011, "structure_is_from": "the Materials Project"}, {"formula": "CO2", "space_group": "Pa-3", "share_of_atoms": 0.059, "formation_energy_eV_per_atom": -1.384, "structure_is_from": "the Materials Project"}], "energy_above_that_mixture_meV_per_atom": 231}, "measured": ["Measured at 293 K: a = 4.713 Å, b = 15.435 Å, c = 12.006 Å and β = 98.94° (Chang, Zeitschrift für Kristallographie - New Crystal Structures, 2019; COD 8104996). The relaxed volume is 5.8% smaller. In the measured cell, the relaxed fractional coordinates put every atom within 0.27 Å of its measured place."], "notes_on_the_results": {"notes": ["DFT reaches this structure both by itself and after a learned potential has taken the relaxation's first steps. No distortion of lower symmetry was looked for, except any that an order of spins or orbitals brings, so the crystal may be unstable against one.", "Its volume ends 6% smaller than in the measured structure from which it began.", "The formation energy is relative to hcp Zn, H₂ molecules, graphite, O₂ molecules and solid Br₂.", "No moments survive from a start with parallel spins.", "The band gap is indirect, from the zone-boundary point k = (0.5, 0, 0) to Γ. The least direct gap lies at the zone-boundary point k = (0.5, 0, 0). Here k is in the reciprocal axes of the conventional cell."]}, "run_times": {"relaxation_and_ground_state": ["The learned potential PET-MAD, first guess at the structure, which DFT may not use (68 atoms): 74 s on 4 vCPUs (AMD EPYC).", "r²SCAN+rVV10 single point, 3 runs (68 atoms): from 19 s (12 k-points, spin-polarised) to 25 s (56 k-points) on 16 vCPUs (AMD EPYC), summing to 67 s.", "r²SCAN+rVV10 relaxation, 3 runs (68 atoms): from 16 s (12 k-points, 2 steps) to 44 s (12 k-points, 12 steps) on 16 vCPUs (AMD EPYC), summing to 81 s.", "r²SCAN+rVV10 single point with band energies, 2 runs (68 atoms, 12 k-points): 18 s (bands at 16 k-points) and 28 s (bands at 46 k-points) on 16 vCPUs (AMD EPYC).", "Together these used 57 vCPU-minutes."]}}